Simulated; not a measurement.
{"formula": "PdPb2", "space_group": "I4/mcm", "property": "the elastic constants, and the bulk, shear and Young's moduli, in a hybrid", "method": {"name": "small strains in a hybrid, starting from the crystal as relaxed in PBE0", "program": "dft", "run_in": "PBE0", "in_general": "The crystal is strained slightly along each independent direction, in the hybrid that relaxed it and its own magnetic order. Each cell's atoms are relaxed on a coarse k-mesh, and r²SCAN's change of stress on a fine one corrects for that, except in a magnetic or correlated insulator, or where a strain nearly closes r²SCAN's gap. The moduli are Hill's means at 0 K. The DFT code relaxes the crystal and each strained cell's atoms, and gives the stresses. Our own scripts combine them and fit the constants.", "caveats": ["Those differ slightly, which adds to the error of any difference between the runs, and can by itself fail a check."]}, "caution": "Some of these results are doubtful; see the notes after them.", "structure": {"cell": {"a": 6.859, "c": 5.985}, "sites": [["Pd", "4a", 0, 0, 0.25], ["Pb", "8h", 0.163, 0.663, 0]], "relaxed_in": "PBE0", "starting_structure": "a measured one from the Crystallography Open Database"}, "values": {"bulk_modulus_in_GPa": 75, "shear_modulus_in_GPa": null, "Young's_modulus_in_GPa": null}, "notes_on_the_results": {"notes": ["There are no reliable elastic constants in PBE0. The stiffness against some strain depends too strongly on the k-mesh. With 216 k-points on the coarse mesh in place of 125, the bulk and shear moduli are 74.2 and 17.0 GPa, and single strains' stiffnesses move by up to 71%.", "A linear fit to the stresses all the same gives, in GPa, C₁₁ = 122, C₁₂ = 54.5, C₁₃ = 53.8, C₃₃ = 105, C₄₄ = 5.9, C₆₆ = 21.7 (atoms relaxed under strains of about 2%, x along a and y in the plane of a and b). Hill's mean of those gives a bulk modulus of 74.7 GPa and a shear modulus of 15.2 GPa. These numbers may be far off, and don't count as results.", "Of them, the bulk modulus does hold on both meshes."], "on_the_method": {"caveats": ["There are no reliable elastic constants in PBE0. The stiffness against some strain depends too strongly on the k-mesh. With 216 k-points on the coarse mesh in place of 125, the bulk and shear moduli are 74.2 and 17.0 GPa, and single strains' stiffnesses move by up to 71%."]}}, "run_times": {"this_calculation": ["r²SCAN relaxation in a fixed cell for the elastic constants, 5 runs (6 atoms, 12×12×12 k-mesh): from 26 s (3 steps) to 2.0 min (4 steps) on 16 vCPUs, summing to 5.4 min.", "PBE0 relaxation in a fixed cell for the elastic constants, 4 runs (6 atoms, 5×5×5 k-mesh): from 96 s (4 steps) to 5.5 min (5 steps) on 16 vCPUs, summing to 12 min.", "r²SCAN single point for the elastic constants, 8 runs (6 atoms): from 4 s (5×5×5 k-mesh) to 7 s (6×6×6 k-mesh) on 4 vCPUs (AMD EPYC), summing to 41 s.", "r²SCAN single point for the elastic constants, 4 runs (6 atoms, 12×12×12 k-mesh): 13 to 16 s each on 16 vCPUs, summing to 55 s.", "PBE0 single point for the elastic constants, 4 runs (6 atoms, 6×6×6 k-mesh): 53 to 73 s each on 16 vCPUs (AMD EPYC), summing to 4.1 min.", "Together these used 5.9 vCPU-hours."]}}